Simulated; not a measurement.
{"formula": "Ti2F13", "space_group": "P-1", "property": "electric field gradients and quadrupole couplings", "method": {"name": "r²SCAN+rVV10", "program": "dft", "known_error": "In our tests on 74 crystals, none a known magnet or with a U, 83 quadrupole couplings lay typically 10% from the measured ones, but small ones can be far off, and in four salts with nearly degenerate d orbitals Fe's Mössbauer splittings were mostly 1.6 to 3 times too large."}, "notes": ["The gradients are for atoms at rest. Vzz is the tensor's principal value of largest size. A coupling is the size of eQVzz/h, for the isotope's tabulated quadrupole moment Q (Stone, IAEA, INDC(NDS)-0833, 2021). A site's number counts its element's sites in the structure's order.", "The gradients are those of the magnetic state, whose order, uneven filling of the orbitals or slight distortion can give a site a gradient or an asymmetry that the structure's symmetry forbids. Where it makes a site's atoms differ, the largest is given. An NQR line leaves out the hyperfine field of that order, which would split it.", "The remaining notes are on the crystal's structure and ground state.", "DFT overbinds the F₃⁻ ion. In our test of the free ion, F⁻ and F₂ bind by 1.03 eV in CCSD(T), but by 1.76 in r²SCAN and 1.24 in HSE06. So a crystal that holds it can seem more stable than it is, by about that difference for each ion. In our tests on three salts of Br₃⁻ and I₃⁻, which are measured from the solid halogens, r²SCAN and HSE06 differed by under 0.1 eV, against 0.6 to 0.7 for those of F₃⁻.", "r²SCAN+rVV10 can give a metal moments that are too large, or that the real one lacks, and can choose the wrong order."], "caution": "Some of these results are doubtful; see the notes after them.", "values": {"sites": {"Ti": {"Vzz_1e21_V_per_m2": 3.73, "asymmetry": 0.52, "Vzz_axis": "at 34° to its shortest bond (to F)", "isotope": "49Ti", "quadrupole_coupling_size_MHz": 22.3, "highest_NQR_line_MHz": 4.65}, "F1": {"Vzz_1e21_V_per_m2": 59.3, "asymmetry": 0.25}, "F2": {"Vzz_1e21_V_per_m2": 22.2, "asymmetry": 0.57}, "F3": {"Vzz_1e21_V_per_m2": 4.48, "asymmetry": 0.28}, "F4": {"Vzz_1e21_V_per_m2": 4.98, "asymmetry": 0.61}, "F5": {"Vzz_1e21_V_per_m2": 3.94, "asymmetry": 0.51}, "F6": {"Vzz_1e21_V_per_m2": 60.4, "asymmetry": 0.12}, "F7": {"Vzz_1e21_V_per_m2": -4.83, "asymmetry": 0.83}}}, "structure": {"cell": {"a": 4.959, "b": 6.098, "c": 7.604, "alpha": 67.86, "beta": 79.38, "gamma": 78.91}, "sites": [["Ti", "2i", 0.2046, 0.8227, 0.4076], ["F", "1a", 0, 0, 0], ["F", "2i", 0.0361, 0.1108, 0.1603], ["F", "2i", 0.0957, 0.6307, 0.3188], ["F", "2i", 0.1762, 0.1173, 0.4698], ["F", "2i", 0.3494, 0.6312, 0.6142], ["F", "2i", 0.3823, 0.5369, 0.052], ["F", "2i", 0.5055, 0.9093, 0.2431]], "relaxed_in": "r²SCAN+rVV10", "starting_structure": "a calculated one from the Alexandria database"}, "ground_state": {"method": "r²SCAN+rVV10", "program": "dft", "energy_above_hull_meV_per_atom": 142, "magnetic_order": "ferromagnetic", "kind_of_order_is_decided_in_this_method": false}, "notes_on_the_results": {"notes": ["At F1, F2, F3, F4, F5, F6 and F7, a coarser mesh of k-points may change the gradient by up to a quarter, or by 0.04 × 10²¹ V/m² where it is small.", "Where the asymmetry is near 1, Vzz's sign and axis say little.", "The remaining notes are on the crystal's structure and ground state.", "The magnetic order is undecided, since the lowest states are too close to rank with confidence.", "The crystal's carriers and moments are those of holes in its anions' p bands. A functional without exact exchange spreads such holes too far, and so can a hybrid on the same symmetric structure. A real crystal would probably trap them, on single anions or in bonds between two, and not be a magnetic metal."]}, "run_times": {"this_property": ["r²SCAN+rVV10 single point with electric field gradients, 2 runs (15 atoms, spin-polarised): 78 s (462 k-points) and 97 s (1,001 k-points) on 16 vCPUs (AMD EPYC)."]}}